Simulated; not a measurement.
{"formula": "Y2MgPd", "space_group": "P4/mmm", "property": "Bader charges", "method": {"name": "r²SCAN, with Bader's analysis of the density", "program": "our DFT code", "known_error": "In our tests on over 100 crystals, our DFT code's and VASP's mean charges of an element differed by 0.01 e in the median, and by about 0.3 e at most, in perchlorates, where our DFT code's match a calculation with all the electrons."}, "notes": ["A Bader charge is not an oxidation state: in a salt it's usually smaller, and in an alloy it also counts how the atoms share the space.", "Our own script averages the atoms' charges, and gives any maximum of the density on a bond between two like atoms of a non-metal or metalloid to those atoms.", "Electrons between the atoms, as in an electride, count as an atom's unless the density has a maximum there."], "structure": {"cell": {"a": 3.596, "c": 7.563}, "sites": [["Y", "2g", 0, 0, 0.2801], ["Mg", "1c", 0.5, 0.5, 0], ["Pd", "1d", 0.5, 0.5, 0.5]], "relaxed_in": "r²SCAN", "starting_structure": "a calculated one from the Alexandria database"}, "values": {"mean_charges_e": {"Y": 1.37, "Mg": -0.57, "Pd": -2.17}, "mean_basin_volumes_Å3": {"Y": 19.1, "Mg": 27.3, "Pd": 32.2}}, "ground_state": {"method": "r²SCAN", "program": "our DFT code", "energy_above_hull_meV_per_atom": 39, "magnetic_order": "none"}, "run_times": {"this_property": ["Our DFT code, r²SCAN single point with Bader charges (4 atoms, 2,028 k-points): 19 s on 4 vCPUs (AMD EPYC)."]}}